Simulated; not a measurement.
{"formula": "Fe6AlGe", "space_group": "P4/mmm", "property": "relaxed structure and formation energy", "method": {"name": "r²SCAN", "program": "dft", "known_error": "On magnetic metals in our tests, it missed measured formation enthalpies by 0.08 eV per atom and volumes by 2% on average. Its competing phases and elements may have used one too. Put on one zero, their energies agreed within 0.13 meV per atom in nine of ten, but about one magnetic run in fifty ended in another state."}, "notes": ["A learned potential took the relaxation's first steps, and DFT finished it. No distortion of lower symmetry was looked for, except any that an order of spins or orbitals brings, so the crystal may be unstable against one.", "The hull is built from a list of measured and predicted phases of these elements, in the same method. Most of those were relaxed by a learned potential and then loosely by DFT, which in a few left the potential's cell as it was.", "In our tests the cohesive energies of 22 transition metals missed by 0.4 eV per atom on average, and a compound carries its elements' errors in proportion.", "The states at the Fermi level are averaged over about 0.1 eV.", "A label such as Fe1 counts that element's sites, in the structure's order.", "The formation energy is relative to ferromagnetic bcc Fe, fcc Al and diamond Ge.", "r²SCAN puts the magnetic metals Cr, Fe and Co too low in energy beside many of their compounds, so one that has been made can seem unstable, most of all where that element is among its competing phases. In our tests, the formation energies of CoSb, Co₂P, Zr₂Co, HfCo₂, FeGe, FeSi and Cr₃Si lay about 0.1 to 0.2 eV per atom above measured ones, but those of Pt's alloys with Cr or Fe (CrPt₃, FePt, FePt₃ and Fe₃Pt) lay about as far below.", "r²SCAN can give a metal moments that are too large, or that the real one lacks, and can choose the wrong order."], "values": {"formation_energy_eV_per_atom": -0.1, "energy_above_hull_meV_per_atom": 32, "cohesive_energy_eV_per_atom": 4.53, "band_gap_eV": 0.0, "states_at_fermi_level_per_eV_per_atom": 0.55, "unenhanced_sommerfeld_coefficient_mJ_per_K2_per_mol_of_atoms": 1.31, "density_g_per_cm3": 7.44, "volume_Å3_per_atom": 12.13, "magnetic_order": "ferromagnetic", "kind_of_order_is_decided_in_this_method": true, "net_moment_μB_per_formula_unit": 15.0, "dimensions_of_bonding": 3, "is_polar": false, "nearest_neighbours_Å": {"Fe–Fe": 2.52, "Fe–Ge": 2.52, "Fe–Al": 2.53}, "neighbours": {"Fe1": "8 Fe at 2.52 Å and 4 Ge at 2.73 Å [cuboctahedron]", "Fe2": "8 Fe at 2.53 Å and 4 Al at 2.73 Å [cuboctahedron]", "Fe3": "8 Fe (2 at 2.52, 2 at 2.53 and 4 at 2.73 Å), 2 Ge at 2.52 Å and 2 Al at 2.53 Å [cuboctahedron]", "Al": "12 Fe (8 at 2.53 and 4 at 2.73 Å) [cuboctahedron]", "Ge": "12 Fe (8 at 2.52 and 4 at 2.73 Å) [cuboctahedron]"}, "shortest_distances_of_other_pairs_Å": {"Al–Al": 3.86, "Ge–Ge": 3.86}, "lowest_mixture_of_other_formulas": [{"formula": "Fe3Al", "space_group": "R-3m", "share_of_atoms": 0.5, "formation_energy_eV_per_atom": -0.188, "structure_is_from": "our own calculations"}, {"formula": "Fe3Ge", "space_group": "Pm-3m", "share_of_atoms": 0.5, "formation_energy_eV_per_atom": -0.075, "structure_is_from": "the Materials Project"}], "energy_above_that_mixture_meV_per_atom": 32}, "structure": {"cell": {"a": 3.858, "c": 6.522}, "sites": [["Fe", "1a", 0, 0, 0], ["Fe", "1d", 0.5, 0.5, 0.5], ["Fe", "4i", 0, 0.5, 0.2494], ["Al", "1b", 0, 0, 0.5], ["Ge", "1c", 0.5, 0.5, 0]], "relaxed_in": "r²SCAN", "before_relaxation": {"source": "a calculated one from the Open Quantum Materials Database", "space_group": "P4/mmm", "cell": {"a": 4.047, "c": 5.722}, "sites": [["Fe", "1a", 0, 0, 0], ["Fe", "1d", 0.5, 0.5, 0.5], ["Fe", "4i", 0, 0.5, 0.2477], ["Al", "1b", 0, 0, 0.5], ["Ge", "1c", 0.5, 0.5, 0]]}}, "notes_on_the_results": {"notes": ["Another structure of this formula, one built by analogy with a form of Ni₆AlGe, in space group P4/mmm too but with its atoms arranged differently, lies 27 meV per atom below the crystal. That structure has a formation energy of −0.126 eV per atom and 12.1 Å³ per atom, and is listed with 8 atoms in its primitive cell. On its own mesh of k-points, that structure's gap is zero in r²SCAN."]}, "run_times": {"relaxation_and_ground_state": ["The learned potential PET-OMat, first guess at the structure, which DFT may not use (8 atoms): 7 s on 4 vCPUs (Intel Xeon).", "r²SCAN single point, 23 runs: from 7 s (8 atoms, 96 k-points, spin-polarised) to 38 s (8 atoms, 968 k-points, spin-polarised) on 4 vCPUs, summing to 6.7 min.", "r²SCAN single point, 7 runs (16 atoms, spin-polarised): from 11 s (216 k-points, light settings) to 19 s (486 k-points) on 16 vCPUs (AMD EPYC), summing to 98 s.", "r²SCAN relaxation, 8 runs (spin-polarised): from 8 s (8 atoms, 384 k-points, 6 steps) to 44 s (16 atoms, 192 k-points, 15 steps) on 16 vCPUs (AMD EPYC), summing to 2.7 min.", "r²SCAN single point with band energies (8 atoms, 968 k-points, bands at 209 k-points, spin-polarised): 11 s on 16 vCPUs (AMD EPYC).", "Together these used 1.7 vCPU-hours."]}}